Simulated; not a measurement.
{"formula": "TbPtSb", "space_group": "F-43m", "property": "point defect", "of": {"defect": "Sb vacancy"}, "method": {"name": "DD-RSH-CAM supercell at one k-point, with the atoms held where r²SCAN left them after a search in PBEsol, and corrected for its size", "program": "VASP 6.6.1, with our DFT code for the band gap and the permittivities, our DFT code for the step to the valence-band top, and pydefect 0.10.1 for the correction", "known_error": "This sort of defect wasn't checked systematically, but donors' levels deeper than 0.1 eV were 0.4 eV from measured ones on average, and anion vacancies' 0.2 eV. Any check of this hybrid's levels against measurement, here or in the notes, used r²SCAN's step from the supercell's highest filled level to the valence-band top. None was repeated with the hybrid's own step, which is used here. That step is calculated in our DFT code, and is taken to be the same in VASP."}, "notes": ["Each charge's spin was chosen at a k-point that splits degenerate levels, and in PBEsol unless another came close there, so a higher one may be the true one.", "The remaining notes are on the crystal's structure and ground state.", "Tb is calculated as trivalent, with its 4f electrons held in the core, so their moment and levels are left out. Its PAW file is pslibrary's, regenerated with an added f projector that was set by agreement with VASP.", "The ground state's band edges weren't searched for again with spin–orbit coupling, so its gap with that may be too wide. The ground state's two gaps alone don't show whether spin–orbit coupling has inverted the bands.", "With spin–orbit coupling a gap in r²SCAN is usually too narrow, unless the bands are inverted, so it needn't be nearer the real one than the gap without.", "The ground state's values with spin–orbit coupling are our DFT code's without it, plus the changes that VASP finds in r²SCAN, since our DFT code can't add it with our PAW files that hold 4f electrons in the core."], "caution": "Some of these results are doubtful; see the notes after them.", "values": {"host_band_gap_eV": 0.69, "stable_charges": null, "transition_levels": [{"charges": "+1/0", "above_valence_band_eV": 0.17, "below_conduction_band_eV": 0.52}, {"charges": "0/-1", "above_valence_band_eV": null, "below_conduction_band_eV": null}]}, "structure": {"cell": {"a": 6.59}, "sites": [["Tb", "4a", 0, 0, 0], ["Pt", "4c", 0.25, 0.25, 0.25], ["Sb", "4b", 0.5, 0.5, 0.5]], "relaxed_in": "r²SCAN", "starting_structure": "a calculated one from the Materials Project"}, "ground_state": {"method": "r²SCAN", "program": "our DFT code", "energy_above_hull_meV_per_atom": 0, "magnetic_order_without_4f_moments": "none"}, "notes_on_the_results": {"notes": ["Charges from +3 to −3 were calculated, in a supercell of 48 atoms whose images lie 11.4 Å apart. There, at one mean-value k-point, away from Γ, VASP relaxed 19 defect structures with PBEsol, and then, with r²SCAN, the best at each charge that the defect held. A relaxation stops, often at its first step in the second functional, once it is predicted to gain under 4 meV more in the first or 8 meV in the second, and that gain is counted. One that runs out of steps may have up to 50 meV left. The size correction (after Kumagai and Oba) uses a static permittivity of 19.3. Across a direct gap of only 0.47 eV that permittivity may be too large, and so the correction too small.", "VASP then ran DD-RSH-CAM on five of the defect's structures and on the perfect cell, with the atoms held. Those are the states that were stable in r²SCAN or might become so, and the hybrid hasn't tested any other charge. The valence-band top is the perfect cell's highest level, moved by DD-RSH-CAM's own step from its k-point to the true top, and the gap of 0.7 eV is DD-RSH-CAM's by our DFT code. These values leave out spin–orbit coupling, which narrows the ground state's gap by 0.24 eV. The 4f electrons of Tb are held in the core, so any band edge, level or trapping that they would bring is left out. The step from the perfect cell's highest filled level to the valence-band top is 0.60 eV, by two DD-RSH-CAM runs in our DFT code on r²SCAN's structures: the perfect supercell at its one k-point, and the crystal's own cell on a k-mesh. Having only one k-point shifts that level, usually downwards through the exact exchange, and counting the step from it cancels that error. DD-RSH-CAM's share of exact exchange falls from 100% at short range to 6% at long range, which is the inverse of the crystal's electronic permittivity, and is half way between at 0.4 Å. Where a band edge is made of d levels whose shell isn't full, DD-RSH-CAM's gap can be far too wide: by 1 to 3 eV in the monoxides from MnO to NiO (Liu et al., 2020, J. Phys.: Condens. Matter 32, 015502). In our tests it is 0.7 eV too wide in TiO₂, whose shell is empty, and in LiCoO₂, whose cobalt has no moment, it is 6.5 eV where HSE06 gives 4.2.", "A carrier is widely spread in the hybrid. In so small a cell its exchange with itself and the size correction then make its level too deep, so that isn't settled.", "A charge of −2 isn't counted, since its last carriers are probably the band's own, which only so small a cell holds near the defect.", "The level (+1/0) lies 0.17 eV above the valence-band top and 0.52 eV below the conduction-band bottom.", "Counting from the valence-band top, the study from r²SCAN's energies, in HSE06's gap of 0.8 eV, has (+1/0) at 0.18 eV. That puts (+1/0) 0.63 eV below HSE06's conduction-band bottom.", "At a charge of +1, its 4 nearest Pt (at first 2.85 Å away) move about 0.2 Å outwards, and its 6 nearest Tb (at first 3.29 Å away) move about 0.05 Å inwards. At a charge of 0, with one unpaired electron, its 4 nearest Pt (at first 2.85 Å away) move about 0.2 Å outwards, and its 6 nearest Tb (at first 3.29 Å away) move about 0.1 Å inwards. At a charge of −1, with two unpaired electrons and 61% of the atoms' spin on five Tb and two Pt, its 4 nearest Pt (at first 2.85 Å away) move about 0.15 Å outwards, and its 6 nearest Tb (at first 3.29 Å away) move about 0.1 Å inwards. At a charge of −2, with three unpaired electrons, its 4 nearest Pt (at first 2.85 Å away) move about 0.15 Å outwards, and its 6 nearest Tb (at first 3.29 Å away) move about 0.1 Å inwards.", "At a charge of 0, −1 and −2 a carrier has a wide orbital, which in so small a cell gains up to 0.10 eV too much by exchange with itself, so it may be bound that much less.", "Separate calculations, on this crystal or similar ones, suggest that, at a charge of −3, the vacancy may have a lower structure than this search found, in which an atom of another element has left its own site for the empty one. So the values that this is estimated to change most aren't given, and others may be off by some tenths of an eV. The other values and notes are for the structures that were found, which may persist behind a barrier that wasn't calculated.", "The remaining notes are on the crystal's structure and ground state.", "Without spin–orbit coupling, a narrow gap in r²SCAN of a compound of Sb, Te, Hg or Tl can be too wide as well as too narrow."]}, "run_times": {"this_property": ["Our DFT code, r²SCAN DFPT permittivity and Born charges with their ground state (3 atoms, 8×8×8 k-mesh, 10×10×10 non-uniform k-mesh for the field's response in a reduced basis): 86 s on 4 vCPUs (AMD EPYC).", "Our DFT code, RPA@r²SCAN dielectric matrix at one q-point with its ground state (3 atoms, 2×2×2 k-mesh, 642 empty bands, 150 eV screening cutoff): 7 s on 4 vCPUs (Intel Xeon).", "Our DFT code, DD-RSH-CAM single point (3 atoms, 6×6×6 k-mesh): 18 s on 16 vCPUs (Intel Xeon).", "Our DFT code, r²SCAN single point (3 atoms, 5×5×5 k-mesh): 4 s on 4 vCPUs (Intel Xeon).", "Our DFT code, HSE06 single point (3 atoms, 6×6×6 k-mesh): 20 s on 16 vCPUs (Intel Xeon).", "Our DFT code, r²SCAN single point with band energies (3 atoms, 7×7×7 k-mesh, bands at 4 k-points): 6 s on 4 vCPUs (Intel Xeon).", "Our DFT code, r²SCAN DFPT Γ-point phonons, permittivity and Born charges with their ground state (3 atoms, 8×8×8 k-mesh, 10×10×10 non-uniform k-mesh for the field's response in a reduced basis): 2.0 min on 4 vCPUs (AMD EPYC).", "pydefect, finite-size charge corrections, 29 runs: 1 to 3 s each on 4 vCPUs, summing to 63 s.", "Our DFT code, DD-RSH-CAM single point of the perfect supercell for the step to the valence-band top (48 atoms, 1 k-point): 30 s on 16 vCPUs (Intel Xeon).", "Our DFT code, DD-RSH-CAM single point with band edges for the step to the valence-band top (3 atoms, 392 k-points): 18 s on 16 vCPUs (Intel Xeon).", "Its runs, timed or not, include those on the perfect crystal, and the semilocal search for the defect's structures."]}}